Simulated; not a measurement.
{"formula": "Ac2WMoN6", "space_group": "P4mm", "property": "band gap", "method": {"name": "HSE06, without phonons or spin–orbit coupling", "program": "dft", "known_error": "In our tests HSE06 closed several narrow gaps, of up to 0.3 eV, and an optical one of 0.75 eV. A zero can also be false where the real crystal has a lower symmetry."}, "notes": ["The calculation keeps the crystal's symmetry, so it could miss a gap that needs orbitals or charges to order, or atoms to pair."], "caution": "Some of these results are doubtful; see the notes after them.", "structure": {"cell": {"a": 5.632, "c": 4.32}, "sites": [["Ac", "2c", 0.5, 0, 0], ["W", "1a", 0, 0, 0.4939], ["Mo", "1b", 0.5, 0.5, 0.4979], ["N", "1a", 0, 0, 0.9126], ["N", "1b", 0.5, 0.5, 0.9081], ["N", "4d", 0.2496, 0.2496, 0.4171]], "relaxed_in": "r²SCAN", "starting_structure": "a calculated one from the Alexandria database"}, "values": {"band_gap_eV": 0.0, "band_gap_with_spin_orbit_eV": null}, "ground_state": {"method": "r²SCAN", "program": "dft", "energy_above_hull_meV_per_atom": 22, "band_gap_eV": 0.0, "band_gap_with_spin_orbit_eV": 0.0, "magnetic_order": "none"}, "notes_on_the_results": {"notes": ["The bands touch, cross or nearly do, so any gap is under 0.05 eV.", "The band edges aren't followed once the gap has closed, so how far the bands overlap or have crossed is unknown.", "With spin–orbit coupling a gap may open where bands touch or cross.", "HSE06 with spin–orbit coupling gave no result. The run with spin–orbit coupling didn't finish.", "The remaining notes are on the crystal's structure and ground state.", "The ground state's bands, in r²SCAN, touch or overlap only slightly, and that functional can close a real gap."]}, "run_times": {"this_property": ["HSE06 single point with band energies (10 atoms, 175 k-points, bands at 10 k-points): 84 s on 16 vCPUs (Intel Xeon).", "HSE06 single point (10 atoms, 175 k-points): 39 s on 16 vCPUs (Intel Xeon).", "HSE06+SOC single point with band energies, unfinished (10 atoms, 175 k-points, bands at 3 k-points): 10 h on 32 vCPUs (Intel Xeon).", "Together these used 321 vCPU-hours."]}}